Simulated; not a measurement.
{"formula": "CaYCuAs2", "space_group": "P6_3mc", "property": "relaxed structure and formation energy", "method": {"name": "r²SCAN", "program": "dft", "known_error": "On compounds other than oxides and halides in our tests, it missed measured formation enthalpies by 0.06 eV per atom and volumes by 1.6% on average. Its competing phases and elements may have used any of our builds. Put on one zero, their energies agreed within 0.13 meV per atom in nine of ten, but about one magnetic run in fifty ended in another state."}, "notes": ["A learned potential took the relaxation's first steps, and DFT finished it. No distortion of lower symmetry was looked for, except any that an order of spins or orbitals brings, so the crystal may be unstable against one.", "The hull is built from a list of measured and predicted phases of these elements, in the same method. Most of those were relaxed by a learned potential and then loosely by DFT, which in a few left the potential's cell as it was.", "In our tests the cohesive energies of 22 transition metals missed by 0.4 eV per atom on average, and a compound carries its elements' errors in proportion.", "A label such as As1 counts that element's sites, in the structure's order.", "Our list of phases has no other structure of this formula, so none was compared."], "caution": "Some of these results are doubtful; see the notes after them.", "structure": {"cell": {"a": 4.164, "c": 14.595}, "sites": [["Ca", "2b", "1/3", "2/3", 0], ["Y", "2b", "1/3", "2/3", 0.2782], ["Cu", "2a", 0, 0, 0.1464], ["As", "2a", 0, 0, 0.3829], ["As", "2b", "1/3", "2/3", 0.6425]], "relaxed_in": "r²SCAN", "before_relaxation": {"source": "a calculated one, made by putting other elements into a structure from the Materials Project or the Crystallography Open Database and relaxing it with the learned potential PET-OMat", "space_group": "P6_3mc", "cell": {"a": 4.191, "c": 14.574}, "sites": [["Ca", "2b", "1/3", "2/3", 0], ["Y", "2b", "1/3", "2/3", 0.2791], ["Cu", "2a", 0, 0, 0.1491], ["As", "2a", 0, 0, 0.3827], ["As", "2b", "1/3", "2/3", 0.6425]]}}, "values": {"formation_energy_eV_per_atom": -1.269, "energy_above_hull_meV_per_atom": 25, "cohesive_energy_eV_per_atom": 4.44, "band_gap_eV": 0.0, "states_at_fermi_level_per_eV_per_atom": 0.02, "unenhanced_sommerfeld_coefficient_mJ_per_K2_per_mol_of_atoms": 0.05, "density_g_per_cm3": 5.19, "volume_Å3_per_atom": 21.92, "magnetic_order": "none", "dimensions_of_bonding": 3, "is_polar": true, "nearest_neighbours_Å": {"Cu–As": 2.4, "Y–As": 2.85, "Ca–As": 2.95}, "neighbours": {"Ca": "6 As (3 at 2.95 and 3 at 3.18 Å) [CaAs₆ octahedron, angles 82 to 94°]", "Y": "6 As (3 at 2.85 and 3 at 3.12 Å) and 3 Cu at 3.08 Å [YAs₆ octahedron, angles 84 to 94°]", "Cu": "3 As at 2.40 Å and 3 Y at 3.08 Å [CuAs₃ trigonal plane]", "As1": "3 Y at 2.85 Å and 3 Ca at 2.95 Å", "As2": "3 Cu at 2.40 Å, 3 Y at 3.12 Å and 3 Ca at 3.18 Å"}, "shortest_distances_of_other_pairs_Å": {"Ca–Cu": 3.22}, "lowest_mixture_of_other_formulas": [{"formula": "CaCuAs", "space_group": "P6_3/mmc", "share_of_atoms": 0.6, "formation_energy_eV_per_atom": -0.946, "structure_is_from": "the Materials Project"}, {"formula": "YAs", "space_group": "Fm-3m", "share_of_atoms": 0.4, "formation_energy_eV_per_atom": -1.816, "structure_is_from": "the Materials Project"}], "energy_above_that_mixture_meV_per_atom": 25}, "notes_on_the_results": {"notes": ["The states at the Fermi level are averaged over about 0.1 eV. The mesh of k-points doesn't resolve so few, so they and the Sommerfeld coefficient are only rough.", "Through its 6 As, Ca shares a face with 1 Y, edges with 6 Ca, 3 Y and 3 Cu, and corners with 9 Y and 3 Cu. Through its 6 As, Y shares a face with 1 Ca, edges with 3 Ca, 6 Y and 3 Cu, and corners with 9 Ca and 3 Cu. Through its 3 As, Cu shares edges with 3 Ca and 3 Y, and corners with 3 Ca, 3 Y and 6 Cu (Cu–As–Cu 120°).", "The formation energy is relative to fcc Ca, hcp Y (ferromagnetic in r²SCAN, unlike the real metal; the moments lower that metal by about 40 meV per Y atom), fcc Cu and black As (not its usual form).", "No lower state came from starting with parallel spins.", "Any gap is under 0.05 eV, as the valence and conduction bands touch or nearly do. They are at most 0.01 eV apart.", "Its bands, in r²SCAN, touch or overlap only slightly, and that functional can close a real gap."]}, "run_times": {"relaxation_and_ground_state": ["r²SCAN single point, 5 runs (10 atoms): from 12 s (72 k-points, spin-polarised) to 23 s (243 k-points, spin-polarised, light settings) on 4 vCPUs, summing to 76 s.", "r²SCAN relaxation (10 atoms, 243 k-points, 5 steps): 14 s on 4 vCPUs (AMD EPYC 9R45).", "r²SCAN single point with band energies, 4 runs (10 atoms, 300 k-points): from 28 s (bands at 108 k-points) to 97 s (bands at 284 k-points) on 4 vCPUs, summing to 3.5 min.", "Together these used 20 vCPU-minutes."]}}